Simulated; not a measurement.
{"formula": "Ni4BP", "space_group": "C2/c", "property": "Bader charges", "method": {"name": "r²SCAN, with Bader's analysis of the density", "program": "our DFT code", "known_error": "In our tests on over 100 crystals, our DFT code's and VASP's mean charges of an element differed by 0.01 e in the median, and by about 0.3 e at most, in perchlorates, where our DFT code's match a calculation with all the electrons."}, "notes": ["A Bader charge is not an oxidation state: in a salt it's usually smaller, and in an alloy it also counts how the atoms share the space.", "Our own script averages the atoms' charges, and gives any maximum of the density on a bond between two like atoms of a non-metal or metalloid to those atoms.", "Electrons between the atoms, as in an electride, count as an atom's unless the density has a maximum there."], "caution": "The crystal's structure or ground state is in some doubt; see the notes after the results.", "values": {"mean_charges_e": {"Ni": 0.15, "B": -0.21, "P": -0.38}, "mean_basin_volumes_Å3": {"Ni": 9.9, "B": 6.7, "P": 12.6}}, "structure": {"cell": {"a": 6.43, "b": 9.602, "c": 4.173, "beta": 113.86}, "sites": [["Ni", "8f", 0.1188, 0.1741, 0.0777], ["Ni", "8f", 0.2057, 0.4304, 0.3133], ["B", "4e", 0, 0.0001, 0.25], ["P", "4e", 0, 0.6352, 0.25]], "relaxed_in": "r²SCAN", "starting_structure": "a calculated one from the Alexandria database"}, "ground_state": {"method": "r²SCAN", "program": "our DFT code", "energy_above_hull_meV_per_atom": 72, "magnetic_order": "none"}, "notes_on_the_results": {"notes": ["The remaining notes are on the crystal's structure and ground state.", "Another structure of this formula, one from Alexandria in space group P4/mmm, lies 14 meV per atom below the crystal."]}, "run_times": {"this_property": ["Our DFT code, r²SCAN single point with Bader charges (12 atoms, 768 k-points): 46 s on 16 vCPUs (Intel Xeon)."]}}